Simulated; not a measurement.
{"formula": "WMo3Se2S6", "space_group": "P3m1", "property": "band gap under pressure", "method": {"name": "r²SCAN+rVV10, from cells of slightly less and more volume with the shape and atoms relaxed, at 0 K", "program": "dft", "known_error": "In our tests of r²SCAN on nine mostly stiff crystals without moments, the gap's dE/d ln V was on average 1.0 eV from the measured one and its dE/dP 7 meV per GPa, though a soft crystal's error per GPa can be many times that."}, "notes": ["Its molecules, chains or layers are only weakly bound to one another, so the modulus, and any slope per GPa, is rough.", "The slopes leave out spin–orbit coupling, which can change them."], "caution": "The crystal's structure or ground state is in some doubt; see the notes after the results.", "structure": {"cell": {"a": 3.203, "c": 25.244}, "sites": [["W", "1a", 0, 0, 0], ["Mo", "1a", 0, 0, 0.4912], ["Mo", "1b", "1/3", "2/3", 0.2458], ["Mo", "1b", "1/3", "2/3", 0.7452], ["Se", "1a", 0, 0, 0.6781], ["Se", "1a", 0, 0, 0.8123], ["S", "1a", 0, 0, 0.1846], ["S", "1a", 0, 0, 0.3071], ["S", "1b", "1/3", "2/3", 0.0615], ["S", "1b", "1/3", "2/3", 0.4299], ["S", "1b", "1/3", "2/3", 0.5524], ["S", "1b", "1/3", "2/3", 0.9385]], "relaxed_in": "r²SCAN+rVV10", "starting_structure": "a calculated one from the Alexandria database"}, "values": {"gap_slope_with_pressure_meV_per_GPa": -28.4, "gap_slope_with_log_volume_eV": 1.15, "least_direct_gap_slope_with_log_volume_eV": -1.7, "hydrostatic_bulk_modulus_GPa": 40.4}, "ground_state": {"method": "r²SCAN+rVV10", "program": "dft", "energy_above_hull_meV_per_atom": 10, "band_gap_eV": 0.82, "band_gap_with_spin_orbit_eV": 0.8, "magnetic_order": "none"}, "notes_on_the_results": {"notes": ["With 2% less and more volume (steps of 0.02 in ln V), and the shape and atoms relaxed, the pressure changes by +0.92 and −0.69 GPa, which is a bulk modulus of 40.4 GPa. Each 1% of volume changes a by 0.11% and c by 0.79%.", "The r²SCAN+rVV10 gap changes by −27 meV when squeezed and by +19 meV when stretched, so dE/d ln V is 1.15 eV and dE/dP is −28.4 meV per GPa.", "The least direct gap changes by +34 meV when squeezed and by −34 meV when stretched, so its dE/d ln V is −1.70 eV and its dE/dP is 42.2 meV per GPa.", "The remaining notes are on the crystal's structure and ground state.", "At its size, the gap in r²SCAN+rVV10 is typically 20 to 40% too narrow, by our tests, and can be under half the real one."]}, "run_times": {"this_property": ["r²SCAN+rVV10 relaxation in a fixed cell, 5 runs (12 atoms, 225 k-points): from 8 s (1 step) to 16 s (5 steps) on 16 vCPUs (AMD EPYC), summing to 64 s.", "r²SCAN+rVV10 single point with band energies, 3 runs (12 atoms, 144 k-points, bands at 27 k-points): 19 to 21 s each on 4 vCPUs (AMD EPYC), summing to 60 s.", "Together these used 21 vCPU-minutes."]}}